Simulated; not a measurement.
{"formula": "C10H10N2", "space_group": "P2_1", "property": "electric field gradients and quadrupole couplings", "method": {"name": "r²SCAN+rVV10", "program": "dft", "known_error": "In our tests on 74 crystals, 83 quadrupole couplings of various elements lay typically 10% from the measured ones, and within 25% four times in five, though small ones can be far off."}, "notes": ["The gradients are for atoms at rest. Vzz is the tensor's principal value of largest size. A coupling is the size of eQVzz/h, for the isotope's tabulated quadrupole moment Q (Stone, IAEA, INDC(NDS)-0833, 2021). A site's number counts its element's sites in the structure's order.", "Our tests had no ²H, and no ¹⁴N in a molecule. Where water or a CH₃, NH₃ or NH₄ group turns, a measured coupling is an average, and can be far smaller.", "The remaining notes are on the crystal's structure and ground state.", "In a crystal of molecules, the gap in r²SCAN+rVV10 was typically 35 to 45% narrower than by G₀W₀ in our tests."], "caution": "Some of these results are doubtful; see the notes after them.", "values": {"sites": {"C1": {"Vzz_1e21_V_per_m2": 2.71, "asymmetry": 0.33}, "C2": {"Vzz_1e21_V_per_m2": -3.83, "asymmetry": 0.07}, "C3": {"Vzz_1e21_V_per_m2": -1.36, "asymmetry": 0.71}, "C4": {"Vzz_1e21_V_per_m2": 0.92, "asymmetry": 0.95}, "C5": {"Vzz_1e21_V_per_m2": 2.15, "asymmetry": 0.49}, "C6": {"Vzz_1e21_V_per_m2": 2.93, "asymmetry": 0.2}, "C7": {"Vzz_1e21_V_per_m2": 2.98, "asymmetry": 0.33}, "C8": {"Vzz_1e21_V_per_m2": 2.93, "asymmetry": 0.1}, "C9": {"Vzz_1e21_V_per_m2": 2.87, "asymmetry": 0.97}, "C10": {"Vzz_1e21_V_per_m2": 1.71, "asymmetry": 0.29}, "H1": {"Vzz_1e21_V_per_m2": 2.76, "asymmetry": 0.01, "isotope": "2H", "quadrupole_coupling_size_MHz": 0.191, "highest_NQR_line_MHz": 0.144}, "H2": {"Vzz_1e21_V_per_m2": 2.83, "asymmetry": 0.07, "isotope": "2H", "quadrupole_coupling_size_MHz": 0.195, "highest_NQR_line_MHz": 0.15}, "H3": {"Vzz_1e21_V_per_m2": 2.7, "asymmetry": 0.02, "isotope": "2H", "quadrupole_coupling_size_MHz": 0.187, "highest_NQR_line_MHz": 0.141}, "H4": {"Vzz_1e21_V_per_m2": 2.76, "asymmetry": 0.07, "isotope": "2H", "quadrupole_coupling_size_MHz": 0.191, "highest_NQR_line_MHz": 0.146}, "H5": {"Vzz_1e21_V_per_m2": 2.58, "asymmetry": 0.04, "isotope": "2H", "quadrupole_coupling_size_MHz": 0.179, "highest_NQR_line_MHz": 0.136}, "H6": {"Vzz_1e21_V_per_m2": 2.73, "asymmetry": 0.06, "isotope": "2H", "quadrupole_coupling_size_MHz": 0.188, "highest_NQR_line_MHz": 0.144}, "H7": {"Vzz_1e21_V_per_m2": 2.87, "asymmetry": 0.07, "isotope": "2H", "quadrupole_coupling_size_MHz": 0.199, "highest_NQR_line_MHz": 0.152}, "H8": {"Vzz_1e21_V_per_m2": 2.72, "asymmetry": 0.03, "isotope": "2H", "quadrupole_coupling_size_MHz": 0.188, "highest_NQR_line_MHz": 0.143}, "H9": {"Vzz_1e21_V_per_m2": 2.87, "asymmetry": 0.09, "isotope": "2H", "quadrupole_coupling_size_MHz": 0.199, "highest_NQR_line_MHz": 0.153}, "H10": {"Vzz_1e21_V_per_m2": 2.63, "asymmetry": 0.07, "isotope": "2H", "quadrupole_coupling_size_MHz": 0.182, "highest_NQR_line_MHz": 0.14}, "N1": {"Vzz_1e21_V_per_m2": -7.45, "asymmetry": 0.33, "Vzz_axis": "towards a neighbouring C", "isotope": "14N", "quadrupole_coupling_size_MHz": 3.68, "highest_NQR_line_MHz": 3.07}, "N2": {"Vzz_1e21_V_per_m2": -9.42, "asymmetry": 0.02, "Vzz_axis": "at 77° to its shortest bond (to C)", "isotope": "14N", "quadrupole_coupling_size_MHz": 4.66, "highest_NQR_line_MHz": 3.51}}}, "structure": {"cell": {"a": 5.416, "b": 8.501, "c": 8.684, "beta": 90.81}, "sites": [["C", "2a", 0.0208, 0, 0.4912], ["C", "2a", 0.05, 0.5423, 0.2359], ["C", "2a", 0.0947, 0.0691, 0.6328], ["C", "2a", 0.1383, 0.9628, 0.202], ["C", "2a", 0.164, 0.0227, 0.3644], ["C", "2a", 0.312, 0.1586, 0.6426], ["C", "2a", 0.3145, 0.0714, 0.115], ["C", "2a", 0.3322, 0.7436, 0.802], ["C", "2a", 0.3812, 0.1145, 0.3745], ["C", "2a", 0.4561, 0.1834, 0.5141], ["H", "2a", 0.0496, 0.4662, 0.8442], ["H", "2a", 0.1473, 0.4309, 0.5151], ["H", "2a", 0.2022, 0.8405, 0.196], ["H", "2a", 0.1826, 0.7453, 0.7167], ["H", "2a", 0.2166, 0.1753, 0.0697], ["H", "2a", 0.2538, 0.7182, 0.9143], ["H", "2a", 0.3663, 0.2101, 0.7522], ["H", "2a", 0.4112, 0.0145, 0.021], ["H", "2a", 0.3792, 0.7554, 0.4779], ["H", "2a", 0.421, 0.8595, 0.8049], ["N", "2a", 0.1714, 0.5168, 0.1295], ["N", "2a", 0.4927, 0.1216, 0.2348]], "relaxed_in": "r²SCAN+rVV10", "starting_structure": "a measured one from the Crystallography Open Database"}, "ground_state": {"method": "r²SCAN+rVV10", "program": "dft", "energy_above_hull_meV_per_atom": 187, "magnetic_order": "none"}, "notes_on_the_results": {"notes": ["By Löwdin's projections, N1's p orbital along the axis of Vzz holds 1.49 electrons, and the two across it 1.14 each on average; N2's p orbital along the axis of Vzz holds 1.61 electrons, and the two across it 1.16 each on average. These counts move charge from anions to cations, so they compare only between sites with like neighbours, and to about 0.03 electron. In our tests such counts followed large changes of a gradient, but not always those of about 10%.", "Where the asymmetry is near 1, Vzz's sign and axis say little.", "The remaining notes are on the crystal's structure and ground state.", "Its volume ends 6% smaller than in the measured structure from which it began. The calculation leaves out thermal and zero-point expansion."]}, "run_times": {"this_property": ["r²SCAN+rVV10 single point with electric field gradients (44 atoms, 90 k-points): 9 s on 16 vCPUs (AMD EPYC).", "r²SCAN+rVV10 single point (44 atoms, 90 k-points): 20 s on 16 vCPUs (Intel Xeon).", "Together these used 7.7 vCPU-minutes."]}}